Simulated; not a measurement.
{"formula": "C6H6BClO2", "space_group": "P2_1/c", "property": "effective masses", "method": {"name": "r²SCAN+rVV10 without spin–orbit coupling or phonons, as the bare bands' conductivity masses, averaged over each edge's carriers at 300 K", "program": "The DFT code and BoltzTraP2 26.3.1"}, "notes": ["A carrier's mass is the harmonic mean over directions.", "The distance to the next band is the least at one k-point, among the states within 0.1 eV of the edge.", "A density-of-states mass gives the effective density of states at 300 K, and can lie under the conductivity mass where a band isn't parabolic.", "Coordinates of k are in the reciprocal axes of the conventional cell.", "The remaining notes are on the crystal's structure and ground state.", "In a crystal of molecules, the gap in r²SCAN+rVV10 was typically 35 to 45% narrower than by G₀W₀ in our tests."], "caution": "The crystal's structure or ground state is in some doubt; see the notes after the results.", "values": {"electron_mass_mₑ": 3.7, "electron_masses_by_direction_mₑ": {"along c": 1.6, "along b": 6.6, "normal to the bc plane": 28}, "electron_density_of_states_mass_mₑ": 3.8, "effective_density_of_conduction_states_at_300_K_per_cm3": 1.9e+20, "conduction_bottom_at": "zone-boundary point k = (0.5, 0, 0)", "distance_to_the_next_conduction_band_eV": 0.03, "hole_mass_mₑ": 13, "hole_masses_by_direction_mₑ": {"at 11° from the normal to the ab plane": 10, "along b": 14, "at 11° from a": 16}, "hole_density_of_states_mass_mₑ": 9.6, "effective_density_of_valence_states_at_300_K_per_cm3": 7.5e+20, "valence_top_at": "zone-boundary point k = (0.5, 0, 0)", "distance_to_the_next_valence_band_eV": 0.0}, "structure": {"cell": {"a": 13.762, "b": 5.995, "c": 8.552, "beta": 99.07}, "sites": [["C", "4e", 0.1491, 0.1569, 0.2277], ["C", "4e", 0.1544, 0.5531, 0.6606], ["C", "4e", 0.2195, 0.2296, 0.3517], ["C", "4e", 0.2334, 0.6895, 0.7179], ["C", "4e", 0.2969, 0.0887, 0.4091], ["C", "4e", 0.3061, 0.6225, 0.8429], ["H", "4e", 0.0978, 0.6078, 0.5656], ["H", "4e", 0.2134, 0.1063, 0.9019], ["H", "4e", 0.238, 0.6472, 0.1649], ["H", "4e", 0.3514, 0.1469, 0.5063], ["H", "4e", 0.4306, 0.6597, 0.1257], ["H", "4e", 0.4653, 0.0539, 0.8575], ["B", "4e", 0.3932, 0.7182, 0.4033], ["O", "4e", 0.415, 0.5505, 0.3054], ["O", "4e", 0.4511, 0.7364, 0.5482], ["Cl", "4e", 0.0528, 0.1662, 0.6547]], "relaxed_in": "r²SCAN+rVV10", "starting_structure": "a measured one from the Crystallography Open Database"}, "ground_state": {"method": "r²SCAN+rVV10", "program": "dft", "energy_above_hull_meV_per_atom": 185, "magnetic_order": "none"}, "notes_on_the_results": {"notes": ["The remaining notes are on the crystal's structure and ground state.", "Its volume ends 8% smaller and its cell's a ends 6% shorter than in the measured structure from which it began. The calculation leaves out thermal and zero-point expansion."], "on_the_method": {"known_error": "We have no test on crystals of molecules or on bands as narrow as its electrons' and holes', whose masses depend strongly on the functional, and whose real carriers often hop as small polarons."}}, "run_times": {"this_property": ["r²SCAN+rVV10 single point with band energies, 5 runs (64 atoms, 18 k-points): from 9 s (bands at 28 k-points) to 72 s (bands at 193 k-points) on 16 vCPUs, summing to 3.7 min.", "BoltzTraP2, band interpolation and Boltzmann transport (64 atoms, 10 bands, 280 irreducible k-points): 4 s on 4 vCPUs (AMD EPYC).", "Together these used 60 vCPU-minutes."]}}